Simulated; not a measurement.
{"material": "amorphous SiO₂/largely crystalline HfO₂ with an oxide layer of 75% Ce and 25% Ta", "family": "dipole layers between amorphous silica and largely crystalline hafnia", "design": {"dopant": "Ce", "codopant": "Ta", "share": 25}, "added_cations_1e14_per_cm2": {"Ce": 5.44, "Ta": 1.81}, "method": "Learned potentials made this structure. NEP89 quenched the two films, and PET-MAD relaxed them, and then, with every mass set to 25 u, melted the middle of the stack at 5000 K, held it at 3200 K for 4.5 ps, cooled it to 1400 K in 9 ps and then to 100 K, and relaxed it. r²SCAN at 500 eV (PAW, Γ point, dipole correction) then relaxed it for up to 12 steps, towards 0.12 eV/Å. Atoms tagged 0 stayed where the potentials put them, and those tagged 2 moved as one body. The undoped stacks' and crystalline oxides' values were calculated beforehand in the DFT code, with the same PAW files. A threshold shift is the vacuum step of a blank, which is the same stack with a layer of HfO₂, less this stack's.", "check_against_measurements": "This method missed its check: for six elements, differences between mean shifts were 0.32 V off, where 0.25 was allowed and predicting no change gives 0.44. That supports a large change's direction, and not its size. The other quantities are unchecked. No measured shift was compared for Ce.", "limits": "There is no silicon channel, gate metal or fixed charge, and the layer was put at the interface by hand. The potentials have no explicit long-range electrostatics. PET-MAD's energies favour large dipoles more than r²SCAN's do, so it probably exaggerates differences between layers. The slab's free faces can set its gap. The melt's height is fixed by an assumed volume for each oxide, which the added thickness mostly repeats.", "note": "This is one small glass. Its step scatters from glass to glass by 0.6 to 1.2 V, depending on the layer, so only the mean of many is a prediction. A state's shares are as the DFT code divides it among the atoms, and another division would give other shares.", "zero_of_the_shifts": "The blank only adds HfO₂ to HfO₂, which should shift nothing, yet its vacuum step lies 0.26 ± 0.05 V from that of the stack with no layer, for an unknown cause. So the zero of these shifts is unsure by about that much, and those from the blank were mostly more negative than the measured ones.", "threshold_shift_of_all_cells_V": {"mean": -0.373, "standard_error": 0.055, "cells": 120, "mean_from_the_stack_with_no_layer": -0.098}, "r2SCAN": {"vacuum_step_hafnia_less_silica_eV": -1.877, "slab_gap_eV": 1.597, "highest_filled_state_shares": {"Si": 0.0, "O": 0.95, "Hf": 0.04, "Ce": 0.0, "Ta": 0.0}, "lowest_empty_state_shares": {"Si": 0.0, "O": 0.03, "Hf": 0.0, "Ce": 0.96, "Ta": 0.0}, "threshold_shift_V": 0.334, "largest_force_left_eV_per_angstrom": 0.05, "dopants": {"Ce": {"effective_coordination_number": 5.11, "oxygen_bond_angstrom": 2.238, "share_of_its_oxygens_on_Si": 0.12, "share_of_its_oxygens_on_Hf": 0.62}, "Ta": {"effective_coordination_number": 4.97, "oxygen_bond_angstrom": 1.934, "share_of_its_oxygens_on_Si": 0.4, "share_of_its_oxygens_on_Hf": 0.3}}, "Si_O_Si_bridges": 44, "oxygens_on_one_Si": 8, "O_O_bonds": 0}, "structure_from_the_learned_potentials": {"cell_angstrom": [10.5, 10.5, 30.0], "elements": "Si O Si Si Si O O O O Si O O Si O O O O O Si O O Si O O Si Si O Si O Si O O O O Si O O Si O Si O O O Si Si O Si Si Si O Si O O O Si O O O O O O O O Si O O O O O Si O O Hf O Hf O O O O O O Hf O O O Hf Hf O Hf O O Hf Hf Hf O O Hf O Hf O O Hf Hf Hf O Hf O O O Hf O O Hf Hf Hf O O O O O O Hf O O Hf O O O O O O O O O O Hf O O Hf Hf O O O O O Ce O O O Ta Ce O O O Ce O O Ta Ce Ce Ce O O O O O O O O", "tags": "0000100111000100000111001101100111011011100001101100001110011011110010002212121222122121222221112111211221222211221221211221112222211111121111111111111111111111111111111", "positions_angstrom": [[8.664, 9.329, 6.485], [10.185, 8.838, 6.424], [7.684, 6.596, 6.338], [7.259, 2.282, 8.764], [8.001, 8.788, 11.882], [2.057, 10.131, 6.406], [5.978, 1.662, 7.97], [0.938, 7.144, 10.82], [4.751, 5.995, 13.217], [2.812, 2.401, 9.286], [9.453, 3.037, 5.491], [3.985, 9.291, 7.881], [4.941, 5.082, 6.511], [9.218, 8.108, 12.735], [10.035, 4.465, 7.74], [1.264, 8.725, 8.47], [8.048, 9.364, 8.005], [1.68, 3.224, 8.537], [7.469, 8.053, 8.804], [2.257, 2.188, 10.775], [3.318, 7.519, 9.636], [2.865, 2.197, 12.266], [6.226, 5.941, 5.995], [8.746, 0.332, 5.874], [5.282, 4.347, 9.415], [4.13, 4.981, 12.129], [8.416, 2.32, 7.648], [8.253, 1.507, 11.722], [4.221, 3.138, 9.451], [5.539, 1.998, 6.424], [4.389, 0.881, 6.154], [2.63, 5.384, 11.656], [1.238, 7.808, 13.694], [7.722, 1.621, 10.164], [3.386, 0.126, 7.195], [1.557, 2.484, 13.212], [0.436, 4.808, 10.148], [2.026, 5.938, 6.358], [8.29, 10.373, 11.903], [3.531, 9.784, 11.581], [6.783, 3.787, 9.194], [6.88, 1.986, 5.501], [7.811, 8.13, 5.736], [4.512, 8.522, 9.182], [0.859, 4.606, 8.654], [9.727, 2.254, 11.845], [0.037, 3.151, 12.976], [1.22, 8.806, 6.848], [1.056, 5.594, 11.407], [5.125, 5.106, 10.828], [9.922, 4.499, 6.111], [8.8, 5.603, 5.716], [1.813, 5.718, 7.959], [5.887, 7.891, 8.664], [10.242, 8.305, 13.968], [0.218, 4.77, 12.566], [3.566, 7.416, 15.272], [4.932, 5.23, 8.114], [3.539, 5.602, 5.893], [2.101, 9.502, 10.843], [2.178, 5.517, 17.03], [0.9, 5.006, 5.595], [4.69, 9.615, 10.412], [1.828, 8.176, 9.917], [7.935, 8.178, 10.359], [6.646, 8.32, 12.676], [4.967, 3.49, 6.2], [1.839, 7.519, 6.105], [3.928, 1.606, 15.828], [8.409, 1.913, 6.077], [7.998, 6.759, 7.952], [3.024, 1.074, 8.439], [6.218, 5.244, 22.983], [7.33, 3.494, 22.693], [4.582, 0.027, 20.316], [10.051, 10.492, 22.495], [0.677, 3.54, 18.923], [7.661, 1.745, 24.507], [7.602, 1.894, 16.725], [4.852, 1.741, 24.459], [10.05, 3.487, 22.491], [3.554, 10.491, 24.082], [3.522, 0.7, 12.399], [2.082, 10.49, 22.69], [7.332, 10.496, 22.693], [1.935, 8.709, 19.073], [0.967, 1.741, 22.972], [5.965, 5.183, 20.903], [0.968, 8.741, 22.975], [2.41, 8.742, 24.504], [2.409, 1.744, 24.498], [8.806, 3.491, 24.08], [0.968, 5.24, 22.973], [9.805, 3.486, 20.372], [8.406, 8.708, 16.758], [5.87, 0.266, 18.706], [6.219, 8.745, 22.981], [6.435, 7.122, 15.343], [9.913, 7.016, 20.438], [5.915, 3.522, 18.837], [4.802, 10.494, 22.499], [4.543, 7.043, 20.42], [1.944, 5.222, 19.099], [8.806, 10.494, 24.082], [7.663, 5.242, 24.509], [1.877, 1.762, 19.041], [10.104, 1.742, 24.451], [4.853, 5.243, 24.458], [2.08, 6.991, 22.691], [6.216, 1.744, 22.982], [5.832, 6.662, 18.873], [10.143, 9.745, 14.704], [3.555, 6.99, 24.083], [3.552, 3.491, 24.082], [9.694, 10.476, 20.379], [10.049, 6.99, 22.491], [4.852, 8.741, 24.454], [3.386, 1.731, 20.523], [2.409, 5.241, 24.504], [0.656, 1.725, 20.778], [5.942, 1.757, 20.796], [8.808, 6.992, 24.083], [7.662, 8.748, 24.508], [8.625, 1.729, 20.543], [4.542, 3.425, 20.335], [0.689, 8.731, 20.85], [4.801, 6.992, 22.498], [10.104, 5.239, 24.448], [4.801, 3.492, 22.499], [2.081, 3.493, 22.686], [10.104, 8.737, 24.451], [9.9, 7.104, 15.157], [0.595, 10.408, 18.935], [5.905, 8.758, 20.72], [3.444, 5.195, 20.506], [1.701, 6.628, 15.284], [0.715, 5.246, 20.853], [7.33, 6.995, 22.698], [7.276, 1.827, 18.91], [7.184, 5.097, 19.249], [5.1, 8.608, 17.351], [8.105, 6.424, 17.9], [8.695, 5.376, 20.544], [8.688, 8.614, 20.184], [4.656, 4.494, 16.139], [7.634, 2.911, 14.982], [0.653, 6.975, 18.891], [5.116, 9.513, 14.756], [8.448, 3.545, 18.824], [5.156, 7.896, 13.796], [10.311, 10.374, 16.743], [8.556, 0.173, 18.587], [2.067, 4.896, 14.583], [3.14, 3.418, 18.598], [7.084, 8.855, 18.512], [9.719, 3.006, 14.364], [3.394, 8.789, 20.56], [8.165, 6.777, 16.045], [3.866, 10.103, 16.394], [4.607, 6.388, 16.933], [2.789, 3.404, 15.992], [1.326, 1.532, 16.999], [3.159, 10.492, 18.682], [1.607, 8.95, 16.953], [7.359, 2.13, 12.929], [8.051, 4.968, 15.609], [3.855, 8.582, 12.61], [3.21, 7.023, 18.802], [3.973, 3.376, 12.571]]}, "structure_after_r2SCAN": {"cell_angstrom": [10.5, 10.5, 30.0], "elements": "Si O Si Si Si O O O O Si O O Si O O O O O Si O O Si O O Si Si O Si O Si O O O O Si O O Si O Si O O O Si Si O Si Si Si O Si O O O Si O O O O O O O O Si O O O O O Si O O Hf O Hf O O O O O O Hf O O O Hf Hf O Hf O O Hf Hf Hf O O Hf O Hf O O Hf Hf Hf O Hf O O O Hf O O Hf Hf Hf O O O O O O Hf O O Hf O O O O O O O O O O Hf O O Hf Hf O O O O O Ce O O O Ta Ce O O O Ce O O Ta Ce Ce Ce O O O O O O O O", "tags": "0000100111000100000111001101100111011011100001101100001110011011110010002212121222122121222221112111211221222211221221211221112222211111121111111111111111111111111111111", "positions_angstrom": [[8.664, 9.329, 6.485], [10.185, 8.838, 6.424], [7.684, 6.596, 6.338], [7.259, 2.282, 8.764], [8.056, 8.758, 11.828], [2.057, 10.131, 6.406], [5.978, 1.662, 7.97], [0.925, 7.122, 10.779], [4.77, 5.972, 13.181], [2.813, 2.402, 9.275], [9.453, 3.037, 5.491], [3.985, 9.291, 7.881], [4.941, 5.082, 6.511], [9.233, 8.008, 12.669], [10.035, 4.465, 7.74], [1.264, 8.725, 8.47], [8.048, 9.364, 8.005], [1.68, 3.224, 8.537], [7.469, 8.053, 8.804], [2.261, 2.179, 10.767], [3.324, 7.522, 9.649], [2.884, 2.174, 12.242], [6.226, 5.941, 5.995], [8.746, 0.332, 5.874], [5.283, 4.338, 9.404], [4.122, 4.964, 12.095], [8.416, 2.32, 7.648], [8.328, 1.456, 11.647], [4.223, 3.131, 9.447], [5.539, 1.998, 6.424], [4.389, 0.881, 6.154], [2.635, 5.364, 11.592], [1.315, 7.685, 13.467], [7.756, 1.569, 10.123], [3.386, 0.126, 7.195], [1.587, 2.43, 13.218], [0.416, 4.787, 10.147], [2.026, 5.938, 6.358], [8.386, 10.332, 11.874], [3.532, 9.78, 11.547], [6.786, 3.773, 9.22], [6.88, 1.986, 5.501], [7.811, 8.13, 5.736], [4.512, 8.522, 9.182], [0.859, 4.606, 8.654], [9.791, 2.212, 11.783], [0.07, 3.097, 12.937], [1.22, 8.806, 6.848], [1.055, 5.579, 11.387], [5.133, 5.097, 10.818], [9.922, 4.499, 6.111], [8.8, 5.603, 5.716], [1.813, 5.718, 7.959], [5.887, 7.891, 8.664], [10.352, 8.228, 13.803], [0.245, 4.721, 12.56], [3.61, 7.452, 15.148], [4.932, 5.23, 8.114], [3.539, 5.602, 5.893], [2.09, 9.492, 10.847], [2.203, 5.435, 16.813], [0.9, 5.006, 5.595], [4.692, 9.635, 10.39], [1.825, 8.168, 9.907], [7.986, 8.15, 10.328], [6.682, 8.308, 12.582], [4.967, 3.49, 6.2], [1.839, 7.519, 6.105], [3.981, 1.55, 15.6], [8.409, 1.913, 6.077], [7.998, 6.759, 7.952], [3.024, 1.074, 8.439], [6.24, 5.161, 22.73], [7.352, 3.411, 22.44], [4.624, -0.059, 20.08], [10.073, 10.409, 22.242], [0.723, 3.444, 18.667], [7.682, 1.662, 24.254], [7.562, 1.818, 16.559], [4.873, 1.659, 24.206], [10.072, 3.404, 22.238], [3.576, 10.408, 23.829], [3.54, 0.682, 12.387], [2.104, 10.408, 22.437], [7.353, 10.414, 22.441], [1.975, 8.615, 18.861], [0.988, 1.658, 22.719], [5.996, 5.11, 20.646], [0.99, 8.659, 22.722], [2.432, 8.66, 24.252], [2.431, 1.661, 24.245], [8.828, 3.409, 23.827], [0.99, 5.157, 22.72], [9.849, 3.405, 20.121], [8.473, 8.67, 16.494], [5.931, 0.181, 18.503], [6.241, 8.663, 22.728], [6.486, 7.092, 15.222], [9.942, 6.936, 20.191], [5.963, 3.455, 18.604], [4.824, 10.412, 22.246], [4.595, 6.967, 20.173], [1.979, 5.13, 18.863], [8.827, 10.411, 23.829], [7.684, 5.16, 24.256], [1.93, 1.668, 18.82], [10.126, 1.66, 24.199], [4.874, 5.16, 24.205], [2.102, 6.909, 22.438], [6.238, 1.662, 22.73], [5.908, 6.602, 18.632], [10.318, 9.696, 14.477], [3.576, 6.908, 23.83], [3.574, 3.409, 23.829], [9.729, 10.399, 20.132], [10.071, 6.908, 22.238], [4.874, 8.658, 24.202], [3.42, 1.644, 20.283], [2.431, 5.158, 24.251], [0.688, 1.638, 20.525], [5.969, 1.688, 20.554], [8.83, 6.909, 23.83], [7.684, 8.665, 24.256], [8.664, 1.651, 20.313], [4.579, 3.347, 20.088], [0.719, 8.645, 20.6], [4.823, 6.909, 22.246], [10.126, 5.157, 24.195], [4.823, 3.409, 22.247], [2.103, 3.41, 22.434], [10.126, 8.654, 24.198], [10.04, 7.064, 15.029], [0.652, 10.322, 18.706], [5.943, 8.681, 20.461], [3.485, 5.119, 20.248], [1.78, 6.566, 15.106], [0.744, 5.162, 20.594], [7.352, 6.912, 22.446], [7.311, 1.754, 18.692], [7.236, 5.021, 19.015], [5.102, 8.56, 17.203], [8.188, 6.354, 17.669], [8.727, 5.301, 20.308], [8.726, 8.53, 19.907], [4.744, 4.414, 16.001], [7.618, 2.867, 14.83], [0.701, 6.895, 18.653], [5.226, 9.497, 14.656], [8.499, 3.471, 18.585], [5.204, 7.874, 13.684], [10.369, 10.296, 16.53], [8.615, 0.106, 18.343], [2.252, 4.879, 14.377], [3.185, 3.33, 18.364], [7.117, 8.791, 18.261], [9.746, 2.902, 14.315], [3.426, 8.703, 20.333], [8.257, 6.729, 15.833], [3.844, 10.018, 16.178], [4.667, 6.329, 16.733], [2.862, 3.321, 15.779], [1.411, 1.411, 16.763], [3.207, 10.402, 18.447], [1.639, 8.856, 16.731], [7.397, 2.092, 12.817], [8.125, 4.953, 15.32], [3.871, 8.566, 12.558], [3.265, 6.941, 18.561], [3.982, 3.359, 12.553]]}, "run_times": ["melt and quench of 2 cells with the learned potential PET-MAD, 64 runs (169 atoms): 2,068 to 5,326 s each on 4 vCPUs (AMD EPYC, Intel Xeon).", "r²SCAN relaxation, 127 runs (169 atoms): 461 to 5,617 s each on 16 vCPUs (AMD EPYC, Intel Xeon).", "HSE06 single point, 4 runs (169 atoms): 771 to 1,297 s each on 16 vCPUs (AMD EPYC, Intel Xeon)."]}